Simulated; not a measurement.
{"title": "The resistivity that dilute Si adds to W", "method": "Plane-wave PAW DFT in our DFT code, at 570 eV with a Fermi–Dirac smearing of 0.1 eV. In a small cell of 64 sites, r²SCAN relaxed each defect from one or more shaken starts with no symmetry, and the lowest end was searched for lower electronic and magnetic states in each functional but LAK, which is run without spin, and only where r²SCAN finds no moment. A moment that gains under 0.01 eV is dropped. That form, and up to two within 0.2 eV of it, were then relaxed with their symmetry held in a large cell of 216 sites at the crystal's own lattice, which chose between them. The resistivity is that of a lone defect in the infinite metal, to all orders in the large cell's self-consistent potential (on 4×4×4 k-points), and is averaged over its equivalent sites and orientations. One at.% is one defect for each 100 of the crystal's atoms. PBEsol, RPBE and LAK take the same structure, scaled to their own volume of the crystal. It's the cold, dilute limit, with no phonons, clusters or Kondo effect, and with no spin–orbit coupling unless that is named.", "our tests": "In our r²SCAN tests on about ten symmetric defects in six good metals, a denser mesh or a smearing of 0.04 eV changed the resistivity by at most 2%, and a cell of half the size by at most 4% (or 5% for one very weak scatterer). On 28 impurities' places, about twice as many fresh starts of the same kinds found nothing lower by more than about 0.01 eV, but other kinds of start often did. The functionals' spread is no bound on the error. Where H, B, C, N, O, F, P, S, Cl or Ar stands for a host atom, it was also searched from farther off that site. That found a lower form or pair at about one site in five, as their records say. Other guests had that search only in a few roomy hosts. About 600 of the searched sites also had a wider search in VASP, which led to a still lower form or pair at about 4% of them, so some of the rest probably have one too.", "lab check": "This method passed its lab check on elemental metals. The main method differed from the measured residual resistivities of 67 solutes and vacancies, in 12 elemental metals, by 30% on average, where our limit for passing is 35%. The 6 vacancies were off by a factor of 1.6 on average (5 too high), and the 12 solutes in cobalt by a factor of 1.6 on average (11 too low). The worst was a magnetic solute, too low by a factor of 4.9 in r²SCAN, but within a quarter in three other functionals. The main method differed from 6 less certain values, among them Ru's only two, by a factor of 2.3 on average. We found no measurement for Rh, Ir or a compound.", "host": {"formula": "W", "structure": "bcc", "space group": "Im-3m (229)", "a, b and c in r²SCAN, Å": [3.169, 3.169, 3.169]}, "defects": [{"defect": "Si on the W site", "the added resistivity in the dilute limit, in µΩ·cm per at.%, as a mean over directions": {"r²SCAN": 8.49, "PBEsol": 7.18, "RPBE": 7.92, "LAK": 11.0}, "the methods' range, as % of their mean": 44, "that resistivity from the small cell, in r²SCAN": {"relaxed": 8.6, "with the host's atoms left on their sites": 8.43, "relaxed, with spin–orbit coupling": 12.9}, "the relaxed defect, in r²SCAN": {"nearest atoms' distances from it, Å (and those of their sites in the perfect crystal)": ["8 W at 2.75 (2.74)", "6 W at 3.14 (3.17)"], "largest move of a host atom, Å": 0.03, "swelling of the crystal at a fixed number of sites, Å³, from the stress": -3.5, "Bader charge, e": -0.39}, "search": {"starts": 1}, "doubts": ["Some of these results are doubtful; see the notes after them."], "notes_on_the_results": {"doubts": ["Spin–orbit coupling, which these values lack, raises the small cell's by 50%."]}}], "series": ["The resistivity of Si in place of an atom in conductors for wiring", "The resistivity of foreign atoms on the W site of W"], "structures, in r²SCAN": {"crystal": {"primitive vectors, Å": [[-1.5845, 1.5845, 1.5845], [1.5845, -1.5845, 1.5845], [1.5845, 1.5845, -1.5845]], "atoms, Å": ["W 0 0 0"], "supercell, in primitive vectors": [[6, 0, 0], [0, 6, 0], [0, 0, 6]]}, "Si on the W site": {"place in the crystal, Å": [0.0, 0.0, 0.0], "nearest atoms, from there": ["Si 0 0 0", "W 1.588 1.588 -1.588", "W -1.588 -1.588 1.588", "W 1.588 -1.588 1.588", "W -1.588 1.588 -1.588", "W -1.588 1.588 1.588", "W 1.588 1.588 1.588", "W 1.588 -1.588 -1.588", "W -1.588 -1.588 -1.588", "W 3.139 0 0", "W -3.139 0 0", "W 0 3.139 0", "W 0 0 3.139", "W 0 -3.139 0", "W 0 0 -3.139", "W 0 -3.167 3.167", "W 0 3.167 -3.167", "W -3.167 0 3.167", "W 3.167 3.167 0", "W 3.167 0 3.167", "W -3.167 3.167 0", "W 0 3.167 3.167", "W 0 -3.167 -3.167", "W 3.167 0 -3.167", "W 3.167 -3.167 0", "W -3.167 0 -3.167", "W -3.167 -3.167 0"]}}, "run_times": ["r²SCAN relaxation of the perfect crystal in our DFT code (1 atoms): 5 s on 8 vCPUs (AMD EPYC).", "r²SCAN relaxations from several starts, without symmetry, in our DFT code (64 atoms): 983 s on 16 vCPUs (AMD EPYC).", "r²SCAN search for lower electronic states in our DFT code (64 atoms): 555 s on 16 vCPUs (AMD EPYC).", "PBEsol stresses of the perfect crystal, for its volume, in our DFT code (1 atoms): 7 s on 8 vCPUs (AMD EPYC).", "PBEsol search for lower electronic states in our DFT code (64 atoms): 192 s on 16 vCPUs (AMD EPYC).", "RPBE stresses of the perfect crystal, for its volume, in our DFT code (1 atoms): 7 s on 8 vCPUs (AMD EPYC).", "RPBE search for lower electronic states in our DFT code (64 atoms): 240 s on 16 vCPUs (AMD EPYC).", "r²SCAN relaxation in our DFT code (216 atoms): 218 s on 16 vCPUs (AMD EPYC).", "r²SCAN residual resistivity in our DFT code, 3 runs (64 to 216 atoms): 58 to 574 s each on 16 vCPUs (AMD EPYC).", "PBEsol residual resistivity in our DFT code (216 atoms): 439 s on 16 vCPUs (AMD EPYC).", "RPBE residual resistivity in our DFT code (216 atoms): 393 s on 16 vCPUs (AMD EPYC).", "LAK stresses of the perfect crystal, for its volume, in our DFT code (1 atoms): 7 s on 8 vCPUs (AMD EPYC).", "LAK residual resistivity in our DFT code (216 atoms): 483 s on 16 vCPUs (AMD EPYC).", "r²SCAN+SOC residual resistivity in our DFT code (64 atoms): 281 s on 16 vCPUs (AMD EPYC).", "r²SCAN single point on the perfect supercell in our DFT code, 2 runs (64 to 216 atoms): 17 to 57 s each on 16 vCPUs (AMD EPYC).", "PBEsol single point on the perfect supercell in our DFT code (216 atoms): 54 s on 16 vCPUs (AMD EPYC).", "RPBE single point on the perfect supercell in our DFT code (216 atoms): 72 s on 16 vCPUs (AMD EPYC).", "r²SCAN stresses of the perfect crystal, for its volume, in our DFT code (1 atoms): 6 s on 8 vCPUs (AMD EPYC)."]}